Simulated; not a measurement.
{"formula": "YRhGa4Al", "space_group": "P4/mmm", "property": "optical response and colour of a metal", "method": {"name": "r²SCAN", "program": "dft", "known_error": "In our tests on 21 metals, its reflectance near 633 nm missed the measured one by 4 percentage points in the median, but by 19 to 28 in copper, TiN and AuAl₂, and in an earlier test by 38 in VN."}, "notes": ["The spectrum is that of independent particles, without local fields or spin–orbit coupling. The free electrons' damping isn't calculated, but taken as 0.1 eV. The transitions between bands are smeared by 0.1 eV, and their lifetimes, which would smooth peaks and dips, are left out.", "A reflectance is a flat surface's at normal incidence, and the colour is that of its mirror reflection in daylight. They and ε are means over polarisations. The film is free-standing and has that mean ε, and the sunlight is AM1.5G. The sphere is far smaller than the wavelength, and a value for a range is a mean over photon energy. The dip is the lowest clear local minimum from 390 to 750 nm, and its place is only rough.", "The lowest plasmon is taken as the first energy at which ε₁ rises through zero with an ε₂ under 2, or under 5 if that zero is sharp. The strongest peak of energy loss can lie far higher. Over 8 eV ε₁ often grazes zero, so the plasmon can be many eV wide, and another zero could have counted. Its energy hasn't been tested against measurement."], "structure": {"cell": {"a": 4.307, "c": 6.775}, "sites": [["Y", "1a", 0, 0, 0], ["Rh", "1b", 0, 0, 0.5], ["Ga", "4i", 0, 0.5, 0.3033], ["Al", "1c", 0.5, 0.5, 0]], "relaxed_in": "r²SCAN", "starting_structure": "a calculated one from the Open Quantum Materials Database"}, "values": {"unscreened_plasma_energy_of_free_electrons_eV": 5.24, "least_unscreened_plasma_energy_over_polarisations_eV": 4.44, "polarisation_of_plasmon_and_onset": "across c", "lowest_plasmon_eV": 14.62, "interband_onset_eV": null, "reflectance_percent": {"450 nm": 49, "550 nm": 58, "633 nm": 57, "650 nm": 56}, "permittivity_at_633_nm": {"ε1": 0.17, "ε2": 22}, "dip_in_reflectance": {"wavelength_nm": 440, "reflectance_percent": 49}, "interband_ε2": {"0.5 eV": 38, "0.75 eV": 33, "1 eV": 28, "1.25 eV": 24, "1.5 eV": 25, "2 eV": 22, "3 eV": 18, "5 eV": 9.9}, "colour_CIELAB": {"L*": 80, "a*": -3, "b*": 6, "C*": 7}, "sunlight_absorbed_by_an_opaque_piece_percent": 40, "daylight_through_a_10_nm_film_percent": 21, "width_of_hyperbolic_range_eV": 0.0, "absorption_of_a_small_sphere_in_water_um2_per_um3": {"400 to 700 nm": 14, "700 to 1350 nm": 5.3}, "mean_interband_ε2_from_800_to_2500_nm": 29}, "ground_state": {"method": "r²SCAN", "program": "dft", "energy_above_hull_meV_per_atom": 76, "magnetic_order": "none"}, "notes_on_the_results": {"notes": ["The free electrons' plasma energy is 5.24 eV (5.6 across c and 4.4 along c). The plasmon is given for light polarised across c, where the crystal conducts best. That polarisation's ε₁ first rises through zero at 2.79 eV, but with an ε₂ of 13 that is too damped to count as a plasmon. The lowest zero that is sharp, or has little loss, is the plasmon at 14.62 eV.", "For light polarised across c, the ε₂ of the transitions between bands is already over 1 at 0.3 eV, the lowest energy that is looked at, so no onset is given. A clear window, in which it stays under 1 just above the plasmon, is looked for only where the plasmon lies under 5 eV.", "At 633 nm, by axis, ε is −4.6 + 22i across c and 9.7 + 23i along c. Depending on the polarisation, it reflects 59% across c and 51% along c, a contrast of 8 points.", "The absorption of a small sphere of it in water has no strong, clear peak between 0.5 and 5 eV, but rises to 56 μm² per μm³ by 5 eV. The sphere's plasmon needs ε₁ near −3.5 and a small ε₂.", "From 1.19 eV to 2.32 eV, ε₁ is negative for one polarisation and positive for another, and that is the widest of several such stretches. But to count as hyperbolic it has to be larger in size than ε₂ in both, and no such range is 0.05 eV wide. Within that stretch it comes nearest at 2.12 eV, where ε is −5.0 + 20i across c and 7.1 + 28i along c."]}, "run_times": {"this_property": ["r²SCAN single point with independent-particle optics (7 atoms, 490 k-points, 245-point k-mesh for the optics, 91 bands, k·p interpolation between the k-points): 27 s on 4 vCPUs (AMD EPYC)."]}}